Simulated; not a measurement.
{"formula": "Na5P3O10", "space_group": "C2/c", "property": "elastic stiffness", "method": {"name": "r²SCAN, from the stresses under strains of about 1% with the atoms relaxed, at 0 K", "program": "dft", "known_error": "In our tests of r²SCAN on semiconductors and insulators without moments, the bulk modulus was typically 6% from the measured one (167 crystals), and the shear modulus 4%, mostly too high (57)."}, "notes": ["The constants are the independent ones, in Voigt's notation, with x along a and y in the plane of a and b.", "The first three moduli are a polycrystal's, as Hill's means of Reuss's and Voigt's bounds, and they give the sound speeds and the Debye temperature. The hydrostatic bulk modulus is a single crystal's, in the limit of zero pressure. The minimum conductivity is Cahill's estimate of what vibrations alone would carry in the same solid fully disordered, at high temperature, and isn't the crystal's.", "An elastically stable crystal can still have unstable vibrations.", "The remaining notes are on the crystal's structure and ground state.", "A real form can lie above another if it is made at high pressure or temperature. DFT can also misrank two forms, as r²SCAN puts rutile above anatase, and hcp Co above bcc.", "The gap in r²SCAN is typically 20 to 30% too narrow, by our tests."], "structure": {"cell": {"a": 9.645, "b": 5.332, "c": 18.49, "beta": 97.05}, "sites": [["Na", "4c", 0.25, 0.25, 0], ["Na", "8f", 0.0774, 0.2693, 0.5654], ["Na", "8f", 0.2148, 0.3228, 0.8254], ["P", "4e", 0, 0.1013, 0.25], ["P", "8f", 0.0801, 0.2268, 0.4008], ["O", "8f", 0.0496, 0.2895, 0.0638], ["O", "8f", 0.0417, 0.3028, 0.3137], ["O", "8f", 0.115, 0.0502, 0.9032], ["O", "8f", 0.1258, 0.0424, 0.7338], ["O", "8f", 0.2022, 0.3978, 0.4251]], "relaxed_in": "r²SCAN", "starting_structure": "a measured one from the Crystallography Open Database"}, "values": {"bulk_modulus_GPa": 49.1, "shear_modulus_GPa": 24.2, "young_modulus_GPa": 62.4, "poisson_ratio": 0.29, "elastically_stable": true, "elastic_constants_GPa": {"C11": 77.1, "C12": 37.8, "C13": 30.7, "C22": 76.7, "C23": 22.2, "C33": 109, "C44": 22.7, "C55": 22.0, "C66": 25.7, "C15": -8.9, "C25": 0.1, "C35": 8.2, "C46": 1.6}, "density_g_per_cm3": 2.59, "hydrostatic_bulk_modulus_GPa": 48.9, "bulk_modulus_bounds_GPa": [48.9, 49.4], "shear_modulus_bounds_GPa": [22.8, 25.6], "universal_anisotropy_index": 0.61, "bulk_over_shear_modulus": 2.03, "young_moduli_along_x_y_z_GPa": [49.5, 57.0, 90.0], "linear_compressibilities_along_x_y_z_per_TPa": [6.91, 8.03, 5.53], "longitudinal_sound_speed_km_per_s": 5.61, "transverse_sound_speed_km_per_s": 3.06, "mean_sound_speed_km_per_s": 3.41, "debye_temperature_K": 431, "minimum_lattice_thermal_conductivity_W_per_m_K": 1.2}, "measured": ["Measured on Na5P3O10 (phase not stated): density 2.55 g/cm³.", "Measured on Na5P3O10 (phase not stated): density 2.52 g/cm³."], "ground_state": {"method": "r²SCAN", "program": "dft", "energy_above_hull_meV_per_atom": 7, "magnetic_order": "none"}, "notes_on_the_results": {"notes": ["The remaining notes are on the crystal's structure and ground state.", "The crystal lies 7 meV per atom above another structure of this formula, a measured one (COD 2310553) in space group C2/c too but with its atoms arranged differently."]}, "run_times": {"this_property": ["r²SCAN relaxation in a fixed cell for the elastic constants, 9 runs (36 atoms, 48 k-points): from 16 s (6 steps) to 1.8 min (7 steps) on 16 vCPUs, summing to 8.1 min."]}}